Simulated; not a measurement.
{"property": "binding of a point defect to a dislocation", "host": "Ge", "host_structure": "diamond-cubic", "dislocation": "Lomer edge dislocation", "burgers_vector": "1/2⟨110⟩, 4.02 Å long", "line": "⟨110⟩", "glide_plane": "{001}", "form": "5/7 ring (rings as seen along the line)", "defect": "interstitial Cu", "series": ["Interstitials at the Lomer edge dislocation in Ge, by defect", "Interstitial Cu at the dislocations of Ge, by dislocation", "Interstitial Cu at the Lomer edge dislocation in diamond-cubic elements, by host"], "definition": "The defect's energy in the perfect crystal less that at its best place found at the core, each over the same cell without it, so that a positive value means attraction. The defect is defined by the atoms added and removed, and may take any shape. The main value has the Fermi level 12% of the way up each method's own gap, which is about as near to the middle as the clean cores stay neutral in HSE06, and on each side the charge that HSE06 makes stable there, among those found. The cores' own bands keep their filling.", "cell": "A periodic cell of 560 atoms, 16.1 Å long along the line, has two straight dislocations of opposite sign. Each lies 20 Å from the nearest other, and the cell was strained to cancel its mean stress, except along the line. One dislocation takes the defect.", "method": "Plane-wave PAW DFT in our DFT code, at 0 K, with no vibrations or spin–orbit coupling. Every run has a cutoff of 330 eV (the middle of its fade, and below the program's default for many elements), with our DFT code's larger frozen core for Ge, and Gaussian smearing of 0.01 eV. r²SCAN relaxed the structures, at its own lattice. The values in HSE06 and a dielectric-dependent r²SCAN hybrid (5.6% exact exchange, which is 1/ε∞ in r²SCAN) are single points on those. Each supercell's energy follows our DFT code's search for lower electronic states, magnetic ones included. The reference is a perfect supercell of 576 atoms with the same length along the line. Forces are under 0.02 eV/Å, at the k-point (¼, ¼, ¼). Charged cells have Kumagai and Oba's correction, with r²SCAN's static permittivity (a mean of 17.7), and the two cells are aligned by the potential at the atoms farthest from the cores. A charge counts only where our own test finds its carriers bound to the defect, and not spread through the cell or along a core. A carrier that only a hybrid's own relaxation would trap is missed.", "search": "At the core the learned potential PET-MAD made 96 relaxations, from unlike hollows and other places and from random leaps. At each charge of the main search another learned potential relaxed 76 starts. In 176 more in all, the interstitial had changed places with a near atom. DFT relaxed 15 structures: the lowest of those, and at other charges its own lowest. The perfect crystal was searched likewise, with 9 in DFT.", "known_errors": "This kind of calculation missed its small check against measurements. In Si, r²SCAN binds neutral O 44% and neutral B 90% more strongly than measured, and neutral Au 53% more weakly, though measurements average over sites. A weaker check of sites, mostly against images of nitride alloys, passed with 9 of 10: in eight cases in GaN, AlN and diamond (four from one experiment) r²SCAN puts the solute on the observed side of the core, as its size alone would, and in GaN it picks the dislocation that gathers more Al, but not the one that gathers more Mg. Binding energies in other hosts, and the charge levels, are unchecked. In 15 repeats, a cell with 1.8 times the atoms changed r²SCAN's binding by 0.025 eV (3%) on average, and by up to 0.08 eV (20%) for a charged dopant in GaAs. In 5, a longer line changed it by 0.016 eV (1%) on average. In 29 random cases, two searches from different seeds, one twice as wide and neither with exchanges of atoms, gave main values within 0.05 eV in 25. For a vacancy and an interstitial in SiC they differed by 0.6 and 0.7 eV (19 and 66%). In 6 cases the energy at some charge differed by over 0.1 eV, so the other charges and the levels are less sure. On 67 bindings in 14 semiconductors, r²SCAN in VASP differed by 0.024 eV (2%) on average, and at most by 0.18 eV (43%), for Cu in InP. That leaves out five in which VASP ended in another spin state, and those in which it gave no value. In 58 tests of r²SCAN, PBEsol and RPBE on small cells, these settings gave forces within 0.5% of those at 600 eV with the default cores.", "doubts": ["Some of these results are doubtful; see the notes after them."], "charge": {"at_the_core": 1, "in_the_perfect_crystal": 1}, "binding_energy_eV": {"r²SCAN": 0.42, "HSE06": 0.37, "dielectric-dependent r²SCAN hybrid": 0.41}, "by_charge": {"+3": {"r²SCAN at the core": "leaves holes in a band", "r²SCAN in the perfect crystal": "leaves holes in a band"}, "+1": {"r²SCAN at the core": "6 Ge at 2.48–2.81 Å, 0.0 μB", "r²SCAN in the perfect crystal": "6 Ge at 2.45 Å, 0.0 μB", "binding_eV": {"r²SCAN": 0.42, "HSE06": 0.37}}, "0": {"r²SCAN at the core": "6 Ge at 2.48–2.89 Å, 1.0 μB", "r²SCAN in the perfect crystal": "leaves electrons in a band"}, "−1": {"r²SCAN at the core": "5 Ge at 2.34–2.63 Å, 0.0 μB", "r²SCAN in the perfect crystal": "5 Ge at 2.22–2.53 Å, 0.0 μB, and metastable, as freeing carriers to a band gains 0.69 eV"}, "−3": {"r²SCAN at the core": "leaves electrons in a band", "r²SCAN in the perfect crystal": "not calculated"}}, "charge_levels": {"about": "Transitions between the charges that count, in eV above the perfect crystal's valence edge, so with no shallow, hydrogen-like ones. HSE06 has only the charges that r²SCAN makes stable in or near its gap, at the core or in the crystal. The core's are given only within the window in which the clean core stays neutral, as judged by the clean array's bands and by opening a bond to trap two carriers.", "HSE06": {"crystal's_gap": 0.77, "in_the_perfect_crystal": "none found", "window": [0.05, 0.14], "at_the_core": "none found", "binding_eV_with_the_Fermi_level_at_the_window's_ends": [0.37, 0.37]}}, "by_place": {"about": "r²SCAN's binding at each unlike place that it relaxed, with the charge +1 there and in the perfect crystal. ", "columns": ["x from the core's middle (Å)", "y", "the clean site's volume (% over the crystal's)", "nearest atoms", "binding (eV)"], "rows": [[1.1, -2.2, 13.9, "6 Ge at 2.48–2.81 Å", 0.42], [4.7, -1.0, 5.3, "6 Ge at 2.40–2.83 Å"], [0.7, -0.8, 9.5, "4 Ge at 2.39–2.62 Å", 0.32], [2.1, -3.8, 10.7, "6 Ge at 2.46–2.61 Å", 0.26]]}, "structures_in_r²SCAN": {"about": "Of the main states. Atoms are given in Å from the guest, with z along the line, and at the core y normal to {001}. The crystal's nearest neighbours are 2.46 Å apart. An interstitial's clean site is the six nearest atoms of the clean cell. A Löwdin charge depends on its basis, and suits only a comparison of the two places.", "clean_core": {"period_ang": 4.02, "in_8.03_ang_of_line": {"rings_of_3_4_5_or_7_atoms": {"5": 4, "7": 4}, "atoms_without_their_four_usual_neighbours": {}}, "shortest_and_longest_bonds_ang": {"Ge–Ge": [2.37, 2.69]}, "least_and_greatest_bond_angle_deg": [97, 129]}, "at_the_core": {"ang_from_the_core's_middle": 2.5, "side": "away from the extra half-plane (stretched)", "clean_site's_Voronoi_volume_percent_over_the_crystal's": 13.9, "electron's_potential_energy_at_the_clean_site_over_the_far_atoms'_eV": -0.19, "nearest_atoms": "6 Ge at 2.48–2.81 Å", "host_atoms_that_moved_over_0.3_bonds": 0, "Lowdin_charge_e": 0.77, "moment_added_to_the_cell_muB": 0.0, "charge_correction_eV": 0.03, "atoms": ["Cu 0.00 0.00 0.00", "Ge -1.28 -0.76 1.98", "Ge -1.28 -0.76 -1.98", "Ge 1.44 0.63 1.96", "Ge 1.44 0.63 -1.96", "Ge -1.20 -2.38 0.00", "Ge 1.86 2.10 0.00", "Ge 0.18 3.84 0.00", "Ge 0.96 -3.79 0.00", "Ge 3.13 -2.43 0.00", "Ge 3.33 -0.97 2.00", "Ge 3.33 -0.97 -2.00", "Ge -3.57 0.56 -2.00", "Ge -3.56 0.56 2.01", "Ge -3.91 1.99 0.01"]}, "in_the_perfect_crystal": {"nearest_atoms": "6 Ge at 2.45 Å", "host_atoms_that_moved_over_0.3_bonds": 0, "Lowdin_charge_e": 0.83, "moment_added_to_the_cell_muB": 0.0, "charge_correction_eV": 0.04, "atoms": ["Cu 0.00 0.00 0.00", "Ge 0.00 -1.28 2.09", "Ge 0.00 -1.28 -2.09", "Ge -1.21 2.13 0.00", "Ge 0.01 1.28 -2.09", "Ge 0.01 1.28 2.09", "Ge 1.22 -2.13 0.00", "Ge -3.47 -1.23 0.00", "Ge 3.47 1.23 0.00", "Ge -2.33 -2.06 -2.02", "Ge -3.50 1.24 0.00", "Ge -2.33 -2.06 2.02", "Ge 2.34 2.07 -2.02", "Ge 3.51 -1.23 0.00", "Ge 2.34 2.07 2.02"]}}, "notes_on_the_results": {"doubts": ["In r²SCAN the clean cell would itself take up charge at that Fermi level, so the neutral line isn't the true reference there.", "Our DFT code warned of gap_may_close in HSE06 and the dielectric-dependent r²SCAN hybrid.", "So whatever happens over about 5 Å from a core may owe more to the cell than to a lone dislocation."]}, "run_times": ["r²SCAN relaxation of the host alone in the dipole's cell, with a search for lower electronic states, in our DFT code (560 atoms): 370 s on 32 vCPUs (AMD EPYC).", "a search of a defect's sites and shapes, with the learned potential PET-MAD, 2 runs (560 to 576 atoms): 258 to 347 s each on 16 vCPUs (AMD EPYC, Intel Xeon).", "r²SCAN relaxation of the defect in the dipole's cell, with a search for lower electronic states, in our DFT code, 15 runs (561 atoms): 638 to 2,061 s each on 32 vCPUs (AMD EPYC, Intel Xeon).", "relaxations with a learned potential, and not DFT, 13 runs (561 to 577 atoms): 8 to 20 s each on one shared H100.", "r²SCAN relaxation of the host after the guest has left, in the dipole's cell, with a search for lower electronic states, in our DFT code (560 atoms): 712 s on 32 vCPUs (AMD EPYC).", "HSE06 single point of the defect in the dipole's cell, with a search for lower electronic states, in our DFT code, 3 runs (561 atoms): 59 to 60 s each on one H100.", "HSE06 single point of the host alone in the dipole's cell, with a search for lower electronic states, in our DFT code (560 atoms): 45 s on one H200.", "r²SCAN relaxation of carriers that the clean core traps, in the dipole's cell, with a search for lower electronic states, in our DFT code, 2 runs (560 atoms): 383 to 656 s each on 32 vCPUs (AMD EPYC).", "dielectric-dependent r²SCAN hybrid single point of the defect in the dipole's cell, with a search for lower electronic states, in our DFT code (561 atoms): 71 s on one H100.", "dielectric-dependent r²SCAN hybrid single point of the host alone in the dipole's cell, with a search for lower electronic states, in our DFT code (560 atoms): 55 s on one H200.", "r²SCAN relaxation of the host alone in the perfect supercell, with a search for lower electronic states, in our DFT code (576 atoms): 359 s on 32 vCPUs (AMD EPYC).", "r²SCAN relaxation of the defect in the perfect supercell, with a search for lower electronic states, in our DFT code, 9 runs (577 atoms): 491 to 2,089 s each on 32 vCPUs (AMD EPYC).", "HSE06 single point of the defect in the perfect supercell, with a search for lower electronic states, in our DFT code, 2 runs (577 atoms): 55 to 58 s each on one H200.", "HSE06 single point of the host alone in the perfect supercell, with a search for lower electronic states, in our DFT code (576 atoms): 46 s on one H200.", "dielectric-dependent r²SCAN hybrid single point of the defect in the perfect supercell, with a search for lower electronic states, in our DFT code (577 atoms): 64 s on one H200.", "dielectric-dependent r²SCAN hybrid single point of the host alone in the perfect supercell, with a search for lower electronic states, in our DFT code (576 atoms): 62 s on one H200."]}